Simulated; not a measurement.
{"formula": "TiV2O6", "space_group": "C2/m", "property": "band gap", "method": {"name": "HSE06, without phonons or spin–orbit coupling", "program": "dft", "known_error": "In our tests on seven magnetic oxides of Ti or V, HSE06's gap was 0.9 to 2.2 eV wider than the measured one."}, "notes": ["Whether the gap is direct is judged in the zone of the magnetic cell, which is twice as large as the crystal's primitive cell and folds its bands.", "HSE06 can hold up moments and open a false gap in a compound that is really a metal, as many with one d electron or a mixed valence are.", "The remaining notes are on the crystal's structure and ground state.", "r²SCAN+U can choose the wrong magnetic order, or give one to a crystal that really has none.", "A U can give moments to a compound with one d electron that really has none, as it does the metal SrVO₃, and VO₂, whose ions really pair."], "caution": "The crystal's structure or ground state is in some doubt; see the notes after the results.", "values": {"band_gap_eV": 2.22, "gap_type": "indirect", "least_direct_gap_eV": 2.26, "sizes_of_the_largest_moments_within_atomic_spheres_μB": {"V": 0.72}}, "structure": {"cell": {"a": 10.1, "b": 3.178, "c": 7.053, "beta": 93.46}, "sites": [["Ti", "2a", 0, 0, 0], ["V", "4i", 0.2683, 0, 0.682], ["O", "4i", 0.1384, 0, 0.819], ["O", "4i", 0.1728, 0, 0.4217], ["O", "4i", 0.4142, 0, 0.8699]], "relaxed_in": "r²SCAN+U (U = 1.4 eV on Ti and 1 eV on V)", "starting_structure": "a calculated one from the Alexandria database"}, "ground_state": {"method": "r²SCAN+U", "program": "dft", "energy_above_hull_meV_per_atom": 91, "band_gap_eV": 0.88, "magnetic_order": "antiferromagnetic", "kind_of_order_is_decided_in_this_method": false}, "notes_on_the_results": {"notes": ["The remaining notes are on the crystal's structure and ground state.", "The magnetic order is undecided, since the lowest states are too close to rank with confidence.", "The gap depends on the order: in r²SCAN+U and on the same k-points, another state, with a net moment of 2.0 μB per formula unit, has a gap that is 0.22 eV narrower."]}, "run_times": {"this_property": ["HSE06 single point with band energies (18 atoms, 40 k-points, bands at 6 k-points, spin-polarised): 47 s on 16 vCPUs (AMD EPYC)."]}}